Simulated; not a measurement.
{"formula": "Fe5Si2B", "space_group": "I4/mcm", "property": "shifts of the vibrations at Γ with pressure", "method": {"name": "harmonic modes at Γ, from force constants by displacements in r²SCAN, in cells with 2% less and more volume, with the shape and atoms relaxed, in the same magnetic order", "program": "The DFT code, with our own scripts for the modes and their slopes", "known_error": "In our only test on a metal, Sb, the slope was nearly twice the measured one, while in 14 insulators without moments, half of 62 measured slopes, all under 10 cm⁻¹ per GPa, were met within 0.4."}, "notes": ["A Grüneisen parameter is −d ln ν/d ln V, and a slope is that times the frequency over the bulk modulus, both at zero pressure and 0 K.", "A line whose frequency is imaginary or zero is given no shift.", "In our tests, two codes' Grüneisen parameters differed by up to 0.15 for lines above 170 cm⁻¹, and mostly by up to 0.4 for those from 90 to 150, and none under 90 was compared. For a line near 90 cm⁻¹ that pressure softens fast, they were −5.9 and −4.4.", "The magnetic order lowers the symmetry, and so splits some lines. Their means are given.", "A negative frequency is an imaginary one.", "The k-points can move a metal's low modes far: in our tests a denser mesh raised one by half in one metal, and made a large imaginary one real in another.", "Wavevectors q are in the reciprocal axes of the conventional cell. After ≡ comes the shortest equivalent one.", "The remaining notes are on the crystal's structure and ground state.", "r²SCAN puts the magnetic metals Cr, Fe and Co too low in energy beside many of their compounds, so one that has been made can seem unstable, most of all where that element is among its competing phases.", "r²SCAN can give a metal moments that are too large, or that the real one lacks, and can choose the wrong order."], "caution": "Some of these results are doubtful; see the notes after them.", "structure": {"cell": {"a": 8.72, "c": 4.414}, "sites": [["Fe", "4b", 0, 0.5, 0.25], ["Fe", "16k", 0.0692, 0.2092, 0], ["Si", "8h", 0.1692, 0.6692, 0], ["B", "4a", 0, 0, 0.25]], "relaxed_in": "r²SCAN", "starting_structure": "a calculated one from the Materials Project"}, "values": {"highest_mode_slope_cm-1_per_GPa": null, "highest_mode_gruneisen_parameter": null, "least_gruneisen_parameter_of_modes_from_50_cm-1": null, "modes": [{"frequency_cm-1": -114, "symmetry": "A2g", "allowed_in": "neither Raman nor infrared", "gruneisen_parameter": null, "slope_cm-1_per_GPa": null, "kinetic_energy_and_motion": "B 86%; stretches Fe–B"}, {"frequency_cm-1": 113, "symmetry": "B1u", "allowed_in": "neither Raman nor infrared", "gruneisen_parameter": null, "slope_cm-1_per_GPa": null, "kinetic_energy_and_motion": "Si 72%, Fe 28%"}, {"frequency_cm-1": 131, "symmetry": "Eg", "allowed_in": "Raman", "gruneisen_parameter": null, "slope_cm-1_per_GPa": null, "kinetic_energy_and_motion": "Fe 66%, Si 34%"}, {"frequency_cm-1": 145, "symmetry": "A1g", "allowed_in": "Raman", "gruneisen_parameter": null, "slope_cm-1_per_GPa": null, "kinetic_energy_and_motion": "Fe 69%, Si 31%"}, {"frequency_cm-1": 159, "symmetry": "B1g", "allowed_in": "Raman", "gruneisen_parameter": null, "slope_cm-1_per_GPa": null, "kinetic_energy_and_motion": "Fe 92%"}, {"frequency_cm-1": 163, "symmetry": "Eg", "allowed_in": "Raman", "gruneisen_parameter": null, "slope_cm-1_per_GPa": null, "kinetic_energy_and_motion": "Fe 86%"}, {"frequency_cm-1": 165, "symmetry": "A2u", "allowed_in": "infrared", "gruneisen_parameter": null, "slope_cm-1_per_GPa": null, "kinetic_energy_and_motion": "Fe 82%, Si 17%"}, {"frequency_cm-1": 170, "symmetry": "B2u", "allowed_in": "neither Raman nor infrared", "gruneisen_parameter": null, "slope_cm-1_per_GPa": null, "kinetic_energy_and_motion": "Fe 100%"}, {"frequency_cm-1": 177, "symmetry": "Eu", "allowed_in": "infrared", "gruneisen_parameter": null, "slope_cm-1_per_GPa": null, "kinetic_energy_and_motion": "Fe 88%"}, {"frequency_cm-1": 206, "symmetry": "A2g", "allowed_in": "neither Raman nor infrared", "gruneisen_parameter": null, "slope_cm-1_per_GPa": null, "kinetic_energy_and_motion": "Fe 93%"}, {"frequency_cm-1": 209, "symmetry": "B2g", "allowed_in": "Raman", "gruneisen_parameter": null, "slope_cm-1_per_GPa": null, "kinetic_energy_and_motion": "Fe 99%"}, {"frequency_cm-1": 211, "symmetry": "Eu", "allowed_in": "infrared", "gruneisen_parameter": null, "slope_cm-1_per_GPa": null, "kinetic_energy_and_motion": "Fe 97%"}, {"frequency_cm-1": 220, "symmetry": "B1g", "allowed_in": "Raman", "gruneisen_parameter": null, "slope_cm-1_per_GPa": null, "kinetic_energy_and_motion": "Fe 79%, Si 21%"}, {"frequency_cm-1": 225, "symmetry": "Eu", "allowed_in": "infrared", "gruneisen_parameter": null, "slope_cm-1_per_GPa": null, "kinetic_energy_and_motion": "Fe 88%"}, {"frequency_cm-1": 228, "symmetry": "Eg", "allowed_in": "Raman", "gruneisen_parameter": null, "slope_cm-1_per_GPa": null, "kinetic_energy_and_motion": "Fe 96%"}, {"frequency_cm-1": 247, "symmetry": "A2u", "allowed_in": "infrared", "gruneisen_parameter": null, "slope_cm-1_per_GPa": null, "kinetic_energy_and_motion": "Si 64%, Fe 34%; stretches Fe–Si"}, {"frequency_cm-1": 250, "symmetry": "B1u", "allowed_in": "neither Raman nor infrared", "gruneisen_parameter": null, "slope_cm-1_per_GPa": null, "kinetic_energy_and_motion": "Fe 72%, Si 28%; stretches Fe–Si"}, {"frequency_cm-1": 261, "symmetry": "A2g", "allowed_in": "neither Raman nor infrared", "gruneisen_parameter": null, "slope_cm-1_per_GPa": null, "kinetic_energy_and_motion": "Fe 86%; stretches Fe–B"}, {"frequency_cm-1": 261, "symmetry": "A1u", "allowed_in": "neither Raman nor infrared", "gruneisen_parameter": null, "slope_cm-1_per_GPa": null, "kinetic_energy_and_motion": "Fe 100%"}, {"frequency_cm-1": 263, "symmetry": "A1g", "allowed_in": "Raman", "gruneisen_parameter": null, "slope_cm-1_per_GPa": null, "kinetic_energy_and_motion": "Fe 99%"}, {"frequency_cm-1": 275, "symmetry": "B2g", "allowed_in": "Raman", "gruneisen_parameter": null, "slope_cm-1_per_GPa": null, "kinetic_energy_and_motion": "Fe 89%"}, {"frequency_cm-1": 277, "symmetry": "Eu", "allowed_in": "infrared", "gruneisen_parameter": null, "slope_cm-1_per_GPa": null, "kinetic_energy_and_motion": "Fe 100%"}, {"frequency_cm-1": 295, "symmetry": "Eg", "allowed_in": "Raman", "gruneisen_parameter": null, "slope_cm-1_per_GPa": null, "kinetic_energy_and_motion": "Fe 52%, Si 47%; stretches Fe–Si"}, {"frequency_cm-1": 312, "symmetry": "A2u", "allowed_in": "infrared", "gruneisen_parameter": null, "slope_cm-1_per_GPa": null, "kinetic_energy_and_motion": "B 93%; stretches Fe–B"}, {"frequency_cm-1": 386, "symmetry": "B2g", "allowed_in": "Raman", "gruneisen_parameter": null, "slope_cm-1_per_GPa": null, "kinetic_energy_and_motion": "Si 65%, Fe 35%; stretches Fe–Si"}, {"frequency_cm-1": 396, "symmetry": "A2g", "allowed_in": "neither Raman nor infrared", "gruneisen_parameter": null, "slope_cm-1_per_GPa": null, "kinetic_energy_and_motion": "Si 91%; stretches Fe–Si"}, {"frequency_cm-1": 408, "symmetry": "Eu", "allowed_in": "infrared", "gruneisen_parameter": null, "slope_cm-1_per_GPa": null, "kinetic_energy_and_motion": "Si 85%; stretches Fe–Si"}, {"frequency_cm-1": 413, "symmetry": "A1g", "allowed_in": "Raman", "gruneisen_parameter": null, "slope_cm-1_per_GPa": null, "kinetic_energy_and_motion": "Si 69%, Fe 31%; stretches Fe–Si"}, {"frequency_cm-1": 449, "symmetry": "B1g", "allowed_in": "Raman", "gruneisen_parameter": null, "slope_cm-1_per_GPa": null, "kinetic_energy_and_motion": "Si 71%, Fe 29%; stretches Fe–Si"}, {"frequency_cm-1": 454, "symmetry": "Eu", "allowed_in": "infrared", "gruneisen_parameter": null, "slope_cm-1_per_GPa": null, "kinetic_energy_and_motion": "Si 71%, Fe 26%; stretches Fe–Si"}, {"frequency_cm-1": 487, "symmetry": "B2g", "allowed_in": "Raman", "gruneisen_parameter": null, "slope_cm-1_per_GPa": null, "kinetic_energy_and_motion": "Fe 78%, Si 22%; stretches Fe–Si"}, {"frequency_cm-1": 491, "symmetry": "Eg", "allowed_in": "Raman", "gruneisen_parameter": null, "slope_cm-1_per_GPa": null, "kinetic_energy_and_motion": "B 98%; stretches Fe–B"}, {"frequency_cm-1": 495, "symmetry": "Eu", "allowed_in": "infrared", "gruneisen_parameter": null, "slope_cm-1_per_GPa": null, "kinetic_energy_and_motion": "B 89%; stretches Fe–B"}], "bulk_modulus_GPa": 187, "percent_change_of_axes_for_1_percent_of_volume": {"a": 0.3, "c": 0.41}}, "ground_state": {"method": "r²SCAN", "program": "dft", "energy_above_hull_meV_per_atom": 45, "magnetic_order": "antiferromagnetic"}, "notes_on_the_results": {"notes": ["If it's really a metal, free electrons largely hide the infrared lines.", "An imaginary frequency means that in r²SCAN the crystal would distort along that vibration. Moving the atoms along the vibration at 114i cm⁻¹ would lower the space group to I4/m.", "No shift counts as a value, since the structure is unstable as calculated.", "Its harmonic spectrum, by frozen waves, has a mode of 133i cm⁻¹ at the zone-boundary point q = (0, 0, 1) ≡ (1, 0, 0), so the crystal may distort at 0 K, and all of this is for the undistorted structure. r²SCAN can invent an imaginary mode in a magnetic metal: in our test it gave a stable ferromagnet (hcp Co) a large one, in two programs."]}, "run_times": {"this_property": ["r²SCAN relaxation in a fixed cell, 8 runs (32 atoms, 288 k-points, spin-polarised): from 64 s (2 steps) to 3.6 min (4 steps) on 16 vCPUs (AMD EPYC), summing to 16 min.", "r²SCAN finite-difference Γ-point phonons with their ground state, 2 runs (32 atoms, 288 k-points, spin-polarised): 4.4 to 5.2 h each on 16 vCPUs (AMD EPYC).", "r²SCAN finite-difference Γ-point phonons with their ground state (32 atoms, 288 k-points, spin-polarised): 71 min on 32 vCPUs (AMD EPYC).", "Together these used 196 vCPU-hours."]}}